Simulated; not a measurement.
{"formula": "Li2Mg2MnFe(PO4)4", "space_group": "P1", "property": "Bader charges", "method": {"name": "r²SCAN+U (U = 1.7 eV on Mn and 2.5 eV on Fe), with Bader's analysis of the density", "program": "our DFT code", "known_error": "In our tests on over 100 crystals, our DFT code's and VASP's mean charges of an element differed by 0.01 e in the median, and by about 0.3 e at most, in perchlorates, where our DFT code's match a calculation with all the electrons."}, "notes": ["Sites are numbered by element in the order of the structure's list, and are given only where an element's atoms differ by 0.05 e or more.", "A Bader charge is not an oxidation state: in a salt it's usually smaller, and in an alloy it also counts how the atoms share the space.", "Our own script averages the atoms' charges, and gives any maximum of the density on a bond between two like atoms of a non-metal or metalloid to those atoms.", "The remaining notes are on the crystal's structure and ground state.", "In our tests on oxides, the gap in r²SCAN with a U missed measured ones by 0.5 eV on average, and was about as often too wide as too narrow.", "r²SCAN+U can choose the wrong magnetic order, or give one to a crystal that really has none."], "caution": "The crystal's structure or ground state is in some doubt; see the notes after the results.", "values": {"mean_charges_e": {"Li": 0.91, "Mg": 1.78, "Mn": 1.93, "Fe": 2.02, "P": 3.87, "O": -1.55}, "charges_of_unlike_sites_e": {"O1": -1.5, "O2": -1.57, "O3": -1.6, "O4": -1.61, "O5": -1.61, "O6": -1.57, "O7": -1.54, "O8": -1.47, "O9": -1.61, "O10": -1.51, "O11": -1.54, "O12": -1.53, "O13": -1.46, "O14": -1.55, "O15": -1.53, "O16": -1.61}, "mean_basin_volumes_Å3": {"Li": 3.2, "Mg": 4.7, "Mn": 8.5, "Fe": 8.1, "P": 2.7, "O": 14.8}}, "structure": {"cell": {"a": 4.764, "b": 5.889, "c": 9.967, "alpha": 90.14, "beta": 90.74, "gamma": 90.38}, "sites": [["Li", "1a", 0, 0, 0], ["Li", "1a", 0.4874, 0.4186, 0.4986], ["Mg", "1a", 0.0259, 0.2065, 0.2844], ["Mg", "1a", 0.4727, 0.2104, 0.782], ["Mn", "1a", 0.5526, 0.7095, 0.2234], ["Fe", "1a", 0.969, 0.7086, 0.7288], ["P", "1a", 0.0887, 0.7083, 0.4057], ["P", "1a", 0.4141, 0.7109, 0.9108], ["P", "1a", 0.572, 0.2112, 0.1009], ["P", "1a", 0.9183, 0.2088, 0.6017], ["O", "1a", 0.1581, 0.7116, 0.5564], ["O", "1a", 0.2226, 0.9071, 0.3306], ["O", "1a", 0.2323, 0.496, 0.3456], ["O", "1a", 0.2344, 0.2218, 0.6144], ["O", "1a", 0.2573, 0.198, 0.1129], ["O", "1a", 0.2581, 0.9175, 0.8459], ["O", "1a", 0.2726, 0.5133, 0.8329], ["O", "1a", 0.3368, 0.7085, 0.0605], ["O", "1a", 0.6747, 0.2111, 0.9574], ["O", "1a", 0.707, 0.4112, 0.1822], ["O", "1a", 0.727, 0.0058, 0.1712], ["O", "1a", 0.7306, 0.7227, 0.8936], ["O", "1a", 0.7657, 0.7002, 0.3864], ["O", "1a", 0.7712, 0.4179, 0.673], ["O", "1a", 0.7901, 0.0075, 0.6829], ["O", "1a", 0.8115, 0.2097, 0.4579]], "relaxed_in": "r²SCAN+U (U = 1.7 eV on Mn and 2.5 eV on Fe)", "starting_structure": "a calculated one from the Materials Project"}, "ground_state": {"method": "r²SCAN+U", "program": "our DFT code", "energy_above_hull_meV_per_atom": 10, "magnetic_order": "antiferromagnetic"}, "notes_on_the_results": {"notes": ["The remaining notes are on the crystal's structure and ground state.", "In rougher runs, whose k-points may differ, another magnetic order lies only 2.7 meV per Mn or Fe atom above the one that is given, and has a gap in r²SCAN+U that is about 0.5 eV narrower."]}, "run_times": {"this_property": ["Our DFT code, r²SCAN+U single point with Bader charges (52 atoms, 64 k-points, spin-polarised): 4.8 min on 16 vCPUs (Intel Xeon)."]}}